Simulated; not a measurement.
{"formula": "C2H6N8O5", "space_group": "P-1", "property": "relaxed structure and formation energy", "method": {"name": "r²SCAN+rVV10", "program": "dft", "known_error": "On molecular and organic crystals with hydrogen in our tests, none with a Hubbard U, it put 14 formation energies 0.1 eV per atom below their measured enthalpies, and made volumes 5% too small, on average. Its competing phases and elements may have used any of our builds. Put on one zero, their energies agreed within 0.13 meV per atom in nine of ten, but about one magnetic run in fifty ended in another state."}, "notes": ["The hull is built from a list of measured and predicted phases of these elements, in the same method. Most of those were relaxed by a learned potential and then loosely by DFT, which in a few left the potential's cell as it was.", "The formation energy leaves out zero-point energy, which matters with so much hydrogen, and in our tests those of compounds rich in N–H bonds lay 0.06 to 0.19 eV per atom below their measured enthalpies.", "The cohesive energy is relative to free atoms, and not to free molecules.", "An organic compound can lie far above the hull and still keep, since its bonds change only over high barriers.", "The groups are judged by their atoms' distances, and leave out bonds to metals.", "A label such as C1 counts that element's sites, in the structure's order.", "The formation energy is relative to graphite, H₂ molecules, O₂ molecules and N₂ molecules.", "Our list of phases has no other structure of this formula, so none was compared.", "In a crystal of molecules, the gap in r²SCAN+rVV10 was typically 35 to 45% narrower than by G₀W₀ in our tests."], "values": {"formation_energy_eV_per_atom": -0.016, "energy_above_hull_meV_per_atom": 690, "cohesive_energy_eV_per_atom": 3.92, "band_gap_eV": 3.82, "gap_is_direct": true, "least_direct_gap_eV": 3.82, "density_g_per_cm3": 1.91, "volume_Å3_per_atom": 9.21, "magnetic_order": "none", "covalent_groups_of_non_metals_per_formula_unit": {"C2H2N7O4": 1, "H4NO": 1}, "dimensions_of_bonding": 0, "is_polar": false, "nearest_neighbours_Å": {"H–O": 1.0, "H–N": 1.03, "C–H": 1.07, "O–N": 1.23, "N–N": 1.32}, "neighbours": {"C1 and C2": "1 H at 1.07 to 1.08 Å, 1 N at 1.35 to 1.36 Å and 1 C at 1.37 Å (N–C–C 105°)", "H1": "1 O at 1.00 Å, facing 1 O at 1.66 Å (O–H···O 172°)", "H2 and H4": "1 C at 1.07 to 1.08 Å", "H3": "1 N at 1.03 Å, facing 1 N at 2.09 Å (N–H···N 155°)", "H5": "1 N at 1.03 Å, facing 1 O at 2.05 Å (N–H···O 136°)", "H6": "1 N at 1.04 Å, facing 1 O at 1.78 Å (N–H···O 171°)", "O1": "1 H at 1.00 Å and 1 N at 1.40 Å", "O2, O3, O4 and O5": "1 N at 1.23 to 1.27 Å", "N1 and N3": "2 N at 1.32 to 1.38 Å and 1 C at 1.35 to 1.36 Å", "N2, N4 and N7": "2 N at 1.32 to 1.38 Å (103 to 110° apart)", "N5": "3 H (2 at 1.03 and 1 at 1.04 Å) and 1 O at 1.40 Å", "N6 and N8": "2 O at 1.23 to 1.27 Å and 1 N at 1.33 Å"}, "lowest_mixture_of_other_formulas": [{"formula": "NH4HCO3", "space_group": "Pccn", "share_of_atoms": 0.556, "formation_energy_eV_per_atom": -0.965, "structure_is_from": "the Materials Project"}, {"formula": "N2", "space_group": "P4_2/mnm", "share_of_atoms": 0.318, "formation_energy_eV_per_atom": -0.047, "structure_is_from": "the Materials Project"}, {"formula": "CO2", "space_group": "Pa-3", "share_of_atoms": 0.095, "formation_energy_eV_per_atom": -1.384, "structure_is_from": "the Materials Project"}, {"formula": "C3H3O3N3", "space_group": "C2/c", "share_of_atoms": 0.032, "formation_energy_eV_per_atom": -0.711, "structure_is_from": "the Materials Project"}], "energy_above_that_mixture_meV_per_atom": 690}, "structure": {"cell": {"a": 5.631, "b": 7.576, "c": 9.452, "alpha": 79.33, "beta": 88.4, "gamma": 77.42}, "sites": [["C", "2i", 0.0849, 0.2455, 0.4111], ["C", "2i", 0.1445, 0.1624, 0.5504], ["H", "2i", 0.0751, 0.7854, 0.9767], ["H", "2i", 0.1743, 0.2297, 0.3108], ["H", "2i", 0.1977, 0.3521, 0.8889], ["H", "2i", 0.297, 0.06, 0.6], ["H", "2i", 0.3313, 0.1563, -0.0012], ["H", "2i", 0.3301, 0.3623, 0.0462], ["O", "2i", 0.0159, 0.2877, 0.0712], ["O", "2i", 0.2577, 0.8979, 0.0408], ["O", "2i", 0.3717, 0.92, 0.2539], ["O", "2i", 0.4128, 0.7675, 0.706], ["O", "2i", 0.4538, 0.4944, 0.1508], ["N", "2i", 0.0427, 0.7628, 0.3709], ["N", "2i", 0.0492, 0.7949, 0.2227], ["N", "2i", 0.1311, 0.6357, 0.5814], ["N", "2i", 0.2122, 0.6369, 0.4488], ["N", "2i", 0.2335, 0.2891, 0.995], ["N", "2i", 0.2339, 0.8724, 0.1769], ["N", "2i", 0.264, 0.5152, 0.6937], ["N", "2i", 0.4105, 0.6032, 0.7484]], "relaxed_in": "r²SCAN+rVV10", "before_relaxation": {"source": "a measured one from the Crystallography Open Database", "space_group": "P-1", "cell": {"a": 5.625, "b": 7.845, "c": 9.74, "alpha": 76.79, "beta": 89.11, "gamma": 77.98}, "sites": [["C", "2i", 0.0779, 0.2398, 0.4216], ["C", "2i", 0.1343, 0.1659, 0.5608], ["H", "2i", 0.078, 0.774, 0.976], ["H", "2i", 0.153, 0.22, 0.3383], ["H", "2i", 0.198, 0.34, 0.9064], ["H", "2i", 0.259, 0.082, 0.6103], ["H", "2i", 0.316, 0.171, 0.008], ["H", "2i", 0.318, 0.343, 0.0421], ["O", "2i", 0.0111, 0.2845, 0.071], ["O", "2i", 0.2638, 0.8947, 0.0458], ["O", "2i", 0.3563, 0.9252, 0.2551], ["O", "2i", 0.4179, 0.7671, 0.6951], ["O", "2i", 0.4608, 0.4826, 0.1467], ["N", "2i", 0.0474, 0.7528, 0.3693], ["N", "2i", 0.0611, 0.7779, 0.2227], ["N", "2i", 0.1324, 0.6379, 0.5802], ["N", "2i", 0.2134, 0.6294, 0.4531], ["N", "2i", 0.231, 0.285, 0.9987], ["N", "2i", 0.234, 0.8677, 0.1786], ["N", "2i", 0.2628, 0.5206, 0.6987], ["N", "2i", 0.4093, 0.6085, 0.7471]]}}, "measured": ["Measured at 173 K: a = 5.625 Å, b = 7.845 Å, c = 9.740 Å, α = 76.79°, β = 89.11° and γ = 77.98° (Journal of the American Chemical Society, 2012; COD 4119048). The relaxed volume is 5.5% smaller. In the measured cell, the relaxed fractional coordinates put every atom but H within 0.14 Å of its measured place, and every H within 0.30 Å. A measured place of H is often rough, above all where it was found with X-rays, which hardly see H and put it too near the atom that it is bonded to."], "notes_on_the_results": {"notes": ["DFT reaches this structure both by itself and after a learned potential has taken the relaxation's first steps. No distortion of lower symmetry was looked for, except any that an order of spins or orbitals brings, so the crystal may be unstable against one.", "Its volume ends 5% smaller than in the measured structure from which it began. The calculation leaves out thermal and zero-point expansion.", "The strongest bonds, judged by their lengths, form separate C₂H₂O₄N₇ and NH₃OH groups, and the shortest contact between those is H–O at 1.66 Å. Between atoms other than H it is O–O at 2.66 Å.", "The relaxed crystal is itself among the listed phases, and the Materials Project or the COD lists a sample in its space group.", "No moments survive from a start with parallel spins.", "The band gap is direct, at the zone-boundary point k = (0.5, 0, 0). The valence bands are as high at a point near k = (0.24, 0.12, −0.4), to within 0.01 eV. Here k is in the reciprocal axes of the conventional cell."]}, "run_times": {"relaxation_and_ground_state": ["The learned potential PET-MAD, first guess at the structure, which DFT may not use (42 atoms): 27 s on 4 vCPUs (AMD EPYC).", "r²SCAN+rVV10 single point, 2 runs (42 atoms, 24 k-points, spin-polarised): 12 to 14 s each on 16 vCPUs.", "r²SCAN+rVV10 relaxation, 4 runs (42 atoms): from 7 s (24 k-points, 2 steps) to 37 s (24 k-points, 19 steps) on 16 vCPUs, summing to 81 s.", "r²SCAN+rVV10 single point with band energies, 3 runs (42 atoms, 24 k-points): from 9 s (bands at 15 k-points) to 15 s (bands at 114 k-points) on 16 vCPUs, summing to 35 s.", "Together these used 40 vCPU-minutes."]}}